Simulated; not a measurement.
{"formula": "Rb7DyFe6O2(PO4)8", "space_group": "P-1", "property": "electric field gradients and quadrupole couplings", "method": {"name": "r²SCAN+U (U = 2.5 eV on Fe)", "program": "our DFT code", "known_error": "In our tests on 74 crystals, none a known magnet or with a U, 83 quadrupole couplings lay typically 10% from the measured ones, but small ones can be far off, and in four salts with nearly degenerate d orbitals Fe's Mössbauer splittings were mostly 1.6 to 3 times too large."}, "notes": ["The gradients are for atoms at rest. Vzz is the tensor's principal value of largest size. A coupling is the size of eQVzz/h, for the isotope's tabulated quadrupole moment Q (Stone, IAEA, INDC(NDS)-0833, 2021). A site's number counts its element's sites in the structure's order.", "The gradients are those of the magnetic state, whose order, uneven filling of the orbitals or slight distortion can give a site a gradient or an asymmetry that the structure's symmetry forbids. Where it makes a site's atoms differ, the largest is given. An NQR line leaves out the hyperfine field of that order, which would split it.", "Any hyperfine field from the 4f moments of Dy is left out.", "The remaining notes are on the crystal's structure and ground state.", "Dy is calculated as trivalent, with its 4f electrons held in the core, so their moment and levels are left out. Its PAW file is pslibrary's, regenerated with an added f projector that was set by agreement with VASP.", "In our tests on oxides, the gap in r²SCAN with a U missed measured ones by 0.5 eV on average, and was about as often too wide as too narrow.", "r²SCAN+U can choose the wrong magnetic order, or give one to a crystal that really has none."], "caution": "Some of these results are doubtful; see the notes after them.", "structure": {"cell": {"a": 9.269, "b": 9.917, "c": 10.02, "alpha": 91.77, "beta": 94.52, "gamma": 115.92}, "sites": [["Rb", "1a", 0, 0, 0], ["Rb", "2i", 0.1288, 0.9765, 0.3771], ["Rb", "2i", 0.1817, 0.44, 0.9041], ["Rb", "2i", 0.4234, 0.7894, 0.6566], ["Dy", "1g", 0, 0.5, 0.5], ["Fe", "2i", 0.3368, 0.0939, 0.7522], ["Fe", "2i", 0.344, 0.8923, 0.031], ["Fe", "2i", 0.3439, 0.4218, 0.278], ["P", "2i", 0.0595, 0.758, 0.7739], ["P", "2i", 0.2896, 0.3357, 0.5743], ["P", "2i", 0.3001, 0.7286, 0.3033], ["P", "2i", 0.4065, 0.2291, 0.0376], ["O", "2i", 0.0772, 0.6261, 0.706], ["O", "2i", 0.1154, 0.2638, 0.233], ["O", "2i", 0.1253, 0.7836, 0.9237], ["O", "2i", 0.1542, 0.9016, 0.699], ["O", "2i", 0.1612, 0.3931, 0.5521], ["O", "2i", 0.2005, 0.7032, 0.423], ["O", "2i", 0.2143, 0.1766, 0.6256], ["O", "2i", 0.2369, 0.8006, 0.1947], ["O", "2i", 0.2849, 0.578, 0.243], ["O", "2i", 0.313, 0.2138, 0.8978], ["O", "2i", 0.3193, 0.0829, 0.1078], ["O", "2i", 0.3536, 0.321, 0.4385], ["O", "2i", 0.3999, 0.3618, 0.1151], ["O", "2i", 0.415, 0.7329, 0.97], ["O", "2i", 0.4243, 0.4434, 0.6773], ["O", "2i", 0.4337, 0.0082, 0.8759], ["O", "2i", 0.4789, 0.8344, 0.3547]], "relaxed_in": "r²SCAN+U (U = 2.5 eV on Fe)", "starting_structure": "a calculated one from the Materials Project"}, "values": {"sites": {"Rb1": {"Vzz_1e21_V_per_m2": 9.59, "asymmetry": 0.89, "Vzz_axis": "at 80° to its shortest bond (to O)", "isotope": "87Rb", "quadrupole_coupling_size_MHz": 31.0, "highest_NQR_line_MHz": 17.4}, "Rb2": {"Vzz_1e21_V_per_m2": -3.38, "asymmetry": 0.9, "Vzz_axis": "at 81° to its shortest bond (to O)", "isotope": "87Rb", "quadrupole_coupling_size_MHz": 10.9, "highest_NQR_line_MHz": 6.15}, "Rb3": {"Vzz_1e21_V_per_m2": 2.85, "asymmetry": 0.29, "Vzz_axis": "at 86° to its shortest bond (to O)", "isotope": "87Rb", "quadrupole_coupling_size_MHz": 9.2, "highest_NQR_line_MHz": 4.67}, "Rb4": {"Vzz_1e21_V_per_m2": 5.92, "asymmetry": 0.71, "Vzz_axis": "at 87° to its shortest bond (to O)", "isotope": "87Rb", "quadrupole_coupling_size_MHz": 19.1, "highest_NQR_line_MHz": 10.3}, "Dy": {"Vzz_1e21_V_per_m2": null}, "Fe1": {"Vzz_1e21_V_per_m2": -5.03, "asymmetry": 0.3}, "Fe2": {"Vzz_1e21_V_per_m2": 4.44, "asymmetry": 0.23}, "Fe3": {"Vzz_1e21_V_per_m2": 2.81, "asymmetry": 0.41}, "P1": {"Vzz_1e21_V_per_m2": 1.47, "asymmetry": 0.4}, "P2": {"Vzz_1e21_V_per_m2": 1.14, "asymmetry": 0.02}, "P3": {"Vzz_1e21_V_per_m2": -1.17, "asymmetry": 0.89}, "P4": {"Vzz_1e21_V_per_m2": 0.98, "asymmetry": 0.97}, "O1": {"Vzz_1e21_V_per_m2": 8.59, "asymmetry": 0.07, "isotope": "17O", "quadrupole_coupling_size_MHz": 5.32, "highest_NQR_line_MHz": 1.59}, "O2": {"Vzz_1e21_V_per_m2": 9.38, "asymmetry": 0.3, "isotope": "17O", "quadrupole_coupling_size_MHz": 5.8, "highest_NQR_line_MHz": 1.71}, "O3": {"Vzz_1e21_V_per_m2": 9.05, "asymmetry": 0.16, "isotope": "17O", "quadrupole_coupling_size_MHz": 5.6, "highest_NQR_line_MHz": 1.67}, "O4": {"Vzz_1e21_V_per_m2": 9.11, "asymmetry": 0.24, "isotope": "17O", "quadrupole_coupling_size_MHz": 5.64, "highest_NQR_line_MHz": 1.67}, "O5": {"Vzz_1e21_V_per_m2": 8.34, "asymmetry": 0.12, "isotope": "17O", "quadrupole_coupling_size_MHz": 5.16, "highest_NQR_line_MHz": 1.54}, "O6": {"Vzz_1e21_V_per_m2": 8.25, "asymmetry": 0.07, "isotope": "17O", "quadrupole_coupling_size_MHz": 5.1, "highest_NQR_line_MHz": 1.53}, "O7": {"Vzz_1e21_V_per_m2": 8.44, "asymmetry": 0.33, "isotope": "17O", "quadrupole_coupling_size_MHz": 5.22, "highest_NQR_line_MHz": 1.53}, "O8": {"Vzz_1e21_V_per_m2": 8.37, "asymmetry": 0.43, "isotope": "17O", "quadrupole_coupling_size_MHz": 5.18, "highest_NQR_line_MHz": 1.5}, "O9": {"Vzz_1e21_V_per_m2": 9.49, "asymmetry": 0.33, "isotope": "17O", "quadrupole_coupling_size_MHz": 5.88, "highest_NQR_line_MHz": 1.73}, "O10": {"Vzz_1e21_V_per_m2": 8.09, "asymmetry": 0.48, "isotope": "17O", "quadrupole_coupling_size_MHz": 5.01, "highest_NQR_line_MHz": 1.44}, "O11": {"Vzz_1e21_V_per_m2": 8.15, "asymmetry": 0.51, "isotope": "17O", "quadrupole_coupling_size_MHz": 5.05, "highest_NQR_line_MHz": 1.45}, "O12": {"Vzz_1e21_V_per_m2": 9.16, "asymmetry": 0.57, "isotope": "17O", "quadrupole_coupling_size_MHz": 5.67, "highest_NQR_line_MHz": 1.61}, "O13": {"Vzz_1e21_V_per_m2": 9.41, "asymmetry": 0.38, "isotope": "17O", "quadrupole_coupling_size_MHz": 5.82, "highest_NQR_line_MHz": 1.7}, "O14": {"Vzz_1e21_V_per_m2": 8.85, "asymmetry": 0.22, "isotope": "17O", "quadrupole_coupling_size_MHz": 5.48, "highest_NQR_line_MHz": 1.63}, "O15": {"Vzz_1e21_V_per_m2": 9.62, "asymmetry": 0.23, "isotope": "17O", "quadrupole_coupling_size_MHz": 5.95, "highest_NQR_line_MHz": 1.77}, "O16": {"Vzz_1e21_V_per_m2": -4.92, "asymmetry": 0.78, "isotope": "17O", "quadrupole_coupling_size_MHz": 3.05, "highest_NQR_line_MHz": 0.836}, "O17": {"Vzz_1e21_V_per_m2": 9.01, "asymmetry": 0.49, "isotope": "17O", "quadrupole_coupling_size_MHz": 5.58, "highest_NQR_line_MHz": 1.61}}}, "ground_state": {"method": "r²SCAN+U", "program": "our DFT code", "energy_above_hull_meV_per_atom": 0, "magnetic_order_without_4f_moments": "ferrimagnetic", "kind_of_order_is_decided_in_this_method": false}, "notes_on_the_results": {"notes": ["In 10²¹ V/m², Vzz comes out as −5.99 (asymmetry 0.58) at Dy. That isn't given as a value, since the 4f electrons are frozen as a round shell, which leaves out their own gradient.", "Where the asymmetry is near 1, Vzz's sign and axis say little.", "The remaining notes are on the crystal's structure and ground state.", "The magnetic order is undecided, since the lowest states are too close to rank with confidence."]}, "run_times": {"this_property": ["Our DFT code, r²SCAN+U single point with electric field gradients (56 atoms, 48 k-points, spin-polarised): 2.4 min on 16 vCPUs (AMD EPYC)."]}}